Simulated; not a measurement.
{"material": "amorphous SiO₂/largely crystalline HfO₂ with an oxide layer of 75% Ti and 25% C", "family": "dipole layers between amorphous silica and largely crystalline hafnia", "design": {"dopant": "Ti", "codopant": "C", "share": 25}, "added_cations_1e14_per_cm2": {"C": 1.81, "Ti": 5.44}, "method": "Learned potentials made this structure. NEP89 quenched the two films, and PET-MAD relaxed them, and then, with every mass set to 25 u, melted the middle of the stack at 5000 K, held it at 3200 K for 4.5 ps, cooled it to 1400 K in 9 ps and then to 100 K, and relaxed it. r²SCAN at 500 eV (PAW, Γ point, dipole correction) then relaxed it for up to 12 steps, towards 0.12 eV/Å. Atoms tagged 0 stayed where the potentials put them, and those tagged 2 moved as one body. The undoped stacks' and crystalline oxides' values were calculated beforehand in the DFT code, with the same PAW files. A threshold shift is the vacuum step of a blank, which is the same stack with a layer of HfO₂, less this stack's. In trials with C alone, no chain of bonds joined the silica to the hafnia in 12 of 16 cells. The shift of such a cell is that of two separate faces with the oxide between them, and not of a bonded gate stack. About half of the carbon was free CO₂.", "check_against_measurements": "This method missed its check: for six elements, differences between mean shifts were 0.32 V off, where 0.25 was allowed and predicting no change gives 0.44. That supports a large change's direction, and not its size. The other quantities are unchecked. No measured shift was compared for C. Measured with Ti alone, in other stacks: about +0.25 V for 1 nm of its oxide (Maeng et al., Applied Physics Letters 96, 082905, 2010).", "limits": "There is no silicon channel, gate metal or fixed charge, and the layer was put at the interface by hand. The potentials have no explicit long-range electrostatics. PET-MAD's energies favour large dipoles more than r²SCAN's do, so it probably exaggerates differences between layers. The slab's free faces can set its gap. The melt's height is fixed by an assumed volume for each oxide, which the added thickness mostly repeats.", "note": "This is one small glass. Its step scatters from glass to glass by 0.6 to 1.2 V, depending on the layer, so only the mean of many is a prediction. A state's shares are as the DFT code divides it among the atoms, and another division would give other shares.", "zero_of_the_shifts": "The blank only adds HfO₂ to HfO₂, which should shift nothing, yet its vacuum step lies 0.26 ± 0.05 V from that of the stack with no layer, for an unknown cause. So the zero of these shifts is unsure by about that much, and those from the blank were mostly more negative than the measured ones. This layer's mean shift is negative from the blank and positive from the stack with no layer, so the calculation doesn't show which way it moves a threshold.", "threshold_shift_of_all_cells_V": {"mean": -0.143, "standard_error": 0.059, "cells": 124, "mean_from_the_stack_with_no_layer": 0.131}, "r2SCAN": {"vacuum_step_hafnia_less_silica_eV": -2.203, "slab_gap_eV": 2.795, "highest_filled_state_shares": {"Si": 0.02, "O": 0.94, "Hf": 0.0, "C": 0.04, "Ti": 0.0}, "lowest_empty_state_shares": {"Si": 0.0, "O": 0.21, "Hf": 0.05, "C": 0.0, "Ti": 0.74}, "threshold_shift_V": 0.228, "largest_force_left_eV_per_angstrom": 0.86, "dopants": {"C": {"effective_coordination_number": 2.81, "oxygen_bond_angstrom": 1.276, "share_of_its_oxygens_on_Si": 0.33, "share_of_its_oxygens_on_Hf": 0.17}, "Ti": {"effective_coordination_number": 4.58, "oxygen_bond_angstrom": 1.875, "share_of_its_oxygens_on_Si": 0.31, "share_of_its_oxygens_on_Hf": 0.62}}, "Si_O_Si_bridges": 42, "oxygens_on_one_Si": 12, "O_O_bonds": 0}, "structure_from_the_learned_potentials": {"cell_angstrom": [10.5, 10.5, 29.0], "elements": "Si Si O O O Si O Si Si O O Si O O Si O O O O O O Si O O Si Si Si Si O O O Si O O O O Si O Si O O O O O Si O O O Si O O Si O Si O O Si O O O Si O Si O O O O O Si O Si O O O O Hf O Hf O Hf O O Hf O Hf Hf O O Hf O O O Hf O Hf O Hf O O O Hf O Hf O Hf Hf O Hf O O O O O O O O O O O O Hf O O O O Hf Hf O O Hf O O O Hf Hf Hf O Hf O O Hf O O O C C O O O O O Ti O Ti Ti Ti O O O Ti O O O Ti O O O O", "tags": "011011000100011110110110101111011001110111111100100100111010000011000100212111112222122221121212211111221112212111212121221212121222212221112211111111111111111111111111", "positions_angstrom": [[5.265, 9.789, 6.101], [7.576, 5.75, 9.186], [1.291, 5.305, 15.686], [4.364, 3.748, 6.506], [8.626, 5.125, 10.274], [1.084, 4.243, 12.701], [2.082, 4.79, 7.157], [4.171, 7.804, 8.115], [0.012, 1.104, 6.828], [3.252, 9.61, 11.848], [4.382, 6.175, 7.834], [0.307, 8.926, 5.837], [2.952, 1.602, 7.311], [9.265, 1.222, 13.502], [9.398, 8.42, 11.23], [6.71, 5.96, 15.476], [6.124, 6.147, 12.948], [5.263, 8.869, 7.479], [0.916, 5.803, 13.023], [9.39, 10.028, 11.445], [6.665, 4.502, 8.627], [3.898, 8.256, 11.268], [1.806, 2.937, 9.046], [0.81, 10.486, 5.94], [10.205, 0.201, 12.667], [8.231, 9.89, 6.074], [1.496, 7.255, 12.686], [6.612, 7.156, 11.737], [2.655, 4.011, 12.363], [1.16, 0.698, 12.148], [0.596, 0.721, 8.326], [5.522, 6.436, 14.47], [0.484, 3.427, 13.973], [3.448, 6.298, 5.466], [4.139, 8.991, 5.175], [8.119, 7.732, 11.99], [2.634, 0.527, 11.471], [9.257, 2.466, 9.935], [2.056, 1.378, 8.644], [2.926, 7.111, 11.893], [9.297, 8.146, 9.656], [7.409, 9.782, 18.548], [6.605, 6.593, 10.192], [4.961, 3.365, 13.384], [9.782, 4.025, 10.089], [3.646, 1.678, 11.919], [1.498, 8.148, 5.046], [10.365, 4.466, 8.633], [7.778, 5.551, 16.606], [6.758, 9.815, 5.415], [2.825, 8.132, 7.256], [5.913, 3.366, 9.566], [8.307, 6.558, 7.926], [2.994, 7.885, 5.649], [3.899, 8.098, 9.658], [2.658, 0.535, 9.847], [4.041, 3.235, 12.056], [8.932, 0.849, 6.465], [0.357, 7.913, 11.722], [9.318, 9.075, 5.148], [3.603, 5.219, 6.726], [0.397, 2.699, 6.718], [4.455, 2.186, 7.113], [5.073, 0.924, 6.276], [4.82, 3.775, 10.705], [0.262, 3.952, 11.337], [5.297, 2.321, 8.512], [10.45, 8.149, 7.255], [1.056, 3.74, 7.826], [5.45, 8.283, 11.705], [9.045, 8.014, 8.085], [8.076, 9.159, 7.507], [2.149, 5.762, 23.894], [9.631, 9.34, 16.342], [9.145, 5.762, 23.891], [5.487, 8.748, 18.639], [6.031, 8.528, 16.79], [3.84, 5.985, 19.823], [3.84, 4.91, 18.102], [7.596, 0.879, 19.811], [9.138, 2.952, 23.95], [2.144, 0.511, 23.9], [0.396, 1.803, 23.528], [0.4, 0.55, 21.945], [2.537, 6.122, 16.902], [9.151, 9.641, 22.431], [9.15, 0.513, 23.902], [0.395, 3.276, 22.142], [3.897, 7.051, 23.527], [4.172, 5.618, 15.087], [5.708, 1.933, 19.927], [5.646, 8.201, 23.954], [7.449, 5.798, 19.796], [5.642, 0.511, 23.887], [0.536, 3.476, 19.262], [7.404, 0.544, 21.944], [2.148, 4.389, 22.423], [9.404, 4.683, 20.16], [2.048, 4.674, 20.332], [9.538, 1.898, 19.569], [5.41, 3.377, 18.364], [5.518, 9.95, 20.315], [9.142, 4.387, 22.425], [7.383, 5.798, 21.945], [0.388, 6.555, 19.965], [3.886, 0.898, 19.854], [3.853, 9.994, 18.32], [5.64, 4.391, 22.427], [2.149, 2.954, 23.951], [5.844, 7.076, 19.719], [2.147, 8.204, 23.953], [2.256, 7.346, 20.13], [2.266, 9.918, 20.339], [5.588, 4.599, 20.202], [7.401, 8.522, 22.142], [1.741, 1.988, 19.913], [5.642, 5.759, 23.905], [8.866, 7.216, 19.806], [3.885, 0.542, 21.939], [2.941, 2.717, 15.582], [5.648, 9.633, 22.424], [5.639, 2.952, 23.951], [3.756, 7.468, 18.27], [3.898, 8.518, 22.134], [9.139, 9.989, 20.311], [3.892, 1.802, 23.521], [2.837, 0.989, 16.631], [3.894, 3.266, 22.126], [7.068, 4.883, 17.983], [7.396, 7.051, 23.529], [0.4, 8.522, 22.132], [0.401, 5.799, 21.94], [7.389, 3.272, 22.132], [0.46, 0.385, 19.784], [0.4, 7.055, 23.523], [2.148, 9.64, 22.425], [3.901, 5.795, 21.943], [8.98, 8.567, 18.12], [0.985, 5.669, 18.286], [1.81, 8.045, 16.812], [7.392, 1.805, 23.523], [9.152, 8.201, 23.954], [8.394, 6.905, 17.265], [3.822, 2.104, 18.194], [7.256, 1.382, 16.862], [8.059, 1.888, 9.818], [10.153, 9.53, 13.866], [7.089, 2.609, 10.432], [5.527, 3.391, 16.339], [7.229, 9.895, 14.452], [0.351, 8.502, 18.996], [0.881, 9.076, 15.352], [1.449, 0.048, 18.003], [0.157, 3.941, 15.728], [5.6, 9.494, 15.357], [4.349, 3.683, 15.079], [5.084, 7.976, 14.458], [0.584, 3.068, 17.319], [1.436, 0.213, 15.377], [8.776, 0.039, 14.875], [8.96, 4.617, 16.02], [6.239, 0.753, 16.537], [8.361, 1.392, 16.21], [2.266, 8.773, 18.63], [7.878, 0.856, 9.258], [1.725, 8.051, 14.072], [7.237, 2.077, 17.994], [4.071, 10.423, 15.563]]}, "structure_after_r2SCAN": {"cell_angstrom": [10.5, 10.5, 29.0], "elements": "Si Si O O O Si O Si Si O O Si O O Si O O O O O O Si O O Si Si Si Si O O O Si O O O O Si O Si O O O O O Si O O O Si O O Si O Si O O Si O O O Si O Si O O O O O Si O Si O O O O Hf O Hf O Hf O O Hf O Hf Hf O O Hf O O O Hf O Hf O Hf O O O Hf O Hf O Hf Hf O Hf O O O O O O O O O O O O Hf O O O O Hf Hf O O Hf O O O Hf Hf Hf O Hf O O Hf O O O C C O O O O O Ti O Ti Ti Ti O O O Ti O O O Ti O O O O", "tags": "011011000100011110110110101111011001110111111100100100111010000011000100212111112222122221121212211111221112212111212121221212121222212221112211111111111111111111111111", "positions_angstrom": [[5.265, 9.789, 6.101], [7.596, 5.743, 9.174], [2.148, 5.611, 15.456], [4.364, 3.748, 6.506], [8.629, 5.118, 10.277], [1.229, 4.33, 12.614], [2.082, 4.79, 7.157], [4.171, 7.804, 8.115], [0.012, 1.104, 6.828], [3.364, 9.727, 11.833], [4.382, 6.175, 7.834], [0.307, 8.926, 5.837], [2.952, 1.602, 7.311], [9.572, 1.616, 13.206], [9.591, 8.621, 11.154], [7.372, 6.641, 15.4], [6.491, 6.43, 12.94], [5.263, 8.869, 7.479], [1.031, 5.892, 12.933], [9.727, 10.225, 11.321], [6.665, 4.502, 8.627], [3.999, 8.36, 11.245], [1.788, 2.93, 9.053], [0.81, 10.486, 5.94], [10.528, 0.549, 12.446], [8.231, 9.89, 6.074], [1.616, 7.359, 12.672], [6.8, 7.382, 11.635], [2.764, 4.061, 12.202], [1.451, 1.094, 11.938], [0.596, 0.721, 8.326], [6.092, 6.934, 14.437], [0.828, 3.599, 14.006], [3.448, 6.298, 5.466], [4.139, 8.991, 5.175], [8.254, 8.052, 11.891], [2.917, 0.688, 11.379], [9.256, 2.476, 9.961], [2.056, 1.378, 8.644], [3.064, 7.222, 11.927], [9.432, 8.205, 9.623], [8.15, 10.492, 18.365], [6.716, 6.703, 10.154], [5.216, 3.696, 13.156], [9.795, 4.03, 10.096], [3.997, 1.778, 11.835], [1.498, 8.148, 5.046], [10.365, 4.466, 8.633], [8.458, 6.216, 16.498], [6.758, 9.815, 5.415], [2.825, 8.132, 7.256], [5.934, 3.372, 9.529], [8.307, 6.558, 7.926], [2.994, 7.885, 5.649], [3.915, 8.134, 9.651], [2.856, 0.592, 9.766], [4.195, 3.379, 11.947], [8.932, 0.849, 6.465], [0.493, 8.057, 11.731], [9.318, 9.075, 5.148], [3.603, 5.219, 6.726], [0.397, 2.699, 6.718], [4.455, 2.186, 7.113], [5.073, 0.924, 6.276], [4.847, 3.946, 10.568], [0.286, 3.985, 11.346], [5.297, 2.321, 8.512], [10.45, 8.149, 7.255], [1.056, 3.74, 7.826], [5.562, 8.419, 11.619], [9.045, 8.014, 8.085], [8.076, 9.159, 7.507], [2.98, 6.462, 23.621], [10.277, 9.855, 16.265], [9.976, 6.462, 23.617], [6.276, 9.375, 18.364], [6.899, 9.191, 16.545], [4.715, 6.604, 19.543], [4.616, 5.459, 17.872], [8.451, 1.629, 19.538], [9.969, 3.653, 23.677], [2.975, 1.212, 23.627], [1.227, 2.504, 23.255], [1.231, 1.25, 21.671], [3.277, 6.639, 16.636], [9.983, 10.341, 22.157], [9.981, 1.213, 23.629], [1.226, 3.976, 21.869], [4.728, 7.752, 23.253], [4.795, 6.105, 15.085], [6.562, 2.581, 19.624], [6.478, 8.902, 23.68], [8.285, 6.479, 19.473], [6.474, 1.212, 23.613], [1.335, 4.181, 19.065], [8.236, 1.245, 21.671], [2.979, 5.09, 22.15], [10.209, 5.355, 19.908], [2.871, 5.366, 20.078], [10.318, 2.587, 19.396], [6.175, 3.959, 18.05], [6.232, 10.568, 20.046], [9.974, 5.087, 22.151], [8.214, 6.498, 21.671], [1.224, 7.206, 19.723], [4.714, 1.488, 19.576], [4.617, 10.563, 18.015], [6.471, 5.092, 22.154], [2.98, 3.654, 23.678], [6.667, 7.735, 19.459], [2.978, 8.904, 23.679], [3.109, 7.994, 19.849], [3.077, 10.581, 20.063], [6.411, 5.269, 19.952], [8.233, 9.222, 21.868], [2.565, 2.666, 19.64], [6.473, 6.46, 23.632], [9.729, 7.899, 19.77], [4.716, 1.243, 21.666], [3.526, 3.21, 15.444], [6.479, 10.333, 22.15], [6.471, 3.652, 23.678], [4.591, 8.043, 17.979], [4.729, 9.218, 21.86], [9.991, 10.634, 19.968], [4.723, 2.503, 23.247], [3.6, 1.446, 16.356], [4.725, 3.966, 21.852], [7.782, 5.366, 17.752], [8.227, 7.751, 23.255], [1.231, 9.222, 21.858], [1.233, 6.499, 21.666], [8.221, 3.972, 21.858], [1.32, 1.091, 19.498], [1.231, 7.756, 23.249], [2.98, 10.34, 22.152], [4.732, 6.495, 21.669], [9.726, 9.251, 18.14], [1.717, 6.228, 18.044], [2.571, 8.56, 16.613], [8.224, 2.506, 23.249], [9.983, 8.902, 23.681], [8.894, 7.462, 17.502], [4.646, 2.615, 17.9], [8.388, 2.074, 16.526], [8.063, 1.877, 9.876], [10.678, 10.084, 13.785], [7.076, 2.619, 10.435], [6.226, 3.86, 16.021], [7.942, 10.119, 14.076], [1.176, 9.078, 18.744], [1.424, 9.505, 15.231], [2.2, 0.632, 17.727], [0.781, 4.468, 15.621], [6.377, 9.992, 15.049], [4.916, 4.142, 14.886], [5.611, 8.459, 14.384], [1.236, 3.65, 17.187], [2.352, 0.466, 15.064], [9.283, 0.59, 14.724], [9.732, 5.477, 15.876], [7.554, 1.303, 15.962], [9.556, 2.188, 16.007], [3.076, 9.322, 18.369], [7.904, 0.799, 9.394], [1.839, 8.124, 14.076], [8.101, 2.684, 17.65], [5.046, 11.18, 15.312]]}, "run_times": ["melt and quench of 2 cells with the learned potential PET-MAD, 64 runs (168 atoms): 2,254 to 6,858 s each on 4 vCPUs (AMD EPYC, Intel Xeon).", "r²SCAN relaxation, 124 runs (168 atoms): 97 to 1,110 s each on 16 vCPUs (AMD EPYC, Intel Xeon).", "HSE06 single point, 4 runs (168 atoms): 434 to 783 s each on 16 vCPUs (AMD EPYC, Intel Xeon)."]}